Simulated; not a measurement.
{"formula": "Mn5SnO8", "space_group": "I-4m2", "property": "altermagnetism and spin splitting", "method": {"name": "r²SCAN+U (U = 1.7 eV on Mn)", "program": "dft", "known_error": "Its classing of a given order agreed with a second analysis for all 137 antiferromagnets in our tests, so it is as sure as the calculated order and structure."}, "notes": ["These values belong to the calculated collinear order, which may well not be the real one, and another order would have others.", "The values leave out spin–orbit coupling.", "The remaining notes are on the crystal's structure and ground state.", "r²SCAN+U can choose the wrong magnetic order, or give one to a crystal that really has none."], "caution": "The crystal's structure or ground state is in some doubt; see the notes after the results.", "structure": {"cell": {"a": 6.037, "c": 9.123}, "sites": [["Mn", "2a", 0, 0, 0], ["Mn", "8i", 0.2573, 0, 0.3705], ["Sn", "2c", 0, 0.5, 0.25], ["O", "8i", 0.2296, 0, 0.6242], ["O", "8i", 0.2716, 0, 0.1296]], "relaxed_in": "r²SCAN+U (U = 1.7 eV on Mn)", "starting_structure": "a calculated one from the Materials Project"}, "values": {"is_altermagnet": false, "largest_spin_moment_within_a_sphere_μB": 3.95}, "ground_state": {"method": "r²SCAN+U", "program": "dft", "energy_above_hull_meV_per_atom": 98, "magnetic_order": "antiferromagnetic", "kind_of_order_is_decided_in_this_method": false}, "notes_on_the_results": {"notes": ["In the calculated order, spins are parallel out to 2.93 Å, and opposed in all of the Mn2–Mn2 pairs at 3.02 Å and in none at 3.11 Å. An element's sites are numbered as they come in the structure. The real crystal's pattern can be another.", "It isn't an altermagnet, since a translation takes one spin's atoms to the other's, which makes the two spins' bands the same at every k-point. None of the orders that were searched is one.", "The remaining notes are on the crystal's structure and ground state.", "Another structure of this formula, one built by analogy in space group R-3m, lies 63 meV per atom below the crystal.", "The crystal comes out as a metal with its U, which suits insulators: a U favours moments, and an order of charges or orbitals that would open a gap can be missed."]}}